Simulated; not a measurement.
{"formula": "V2WCr", "space_group": "Immm", "property": "relaxed structure and formation energy", "method": {"name": "r²SCAN", "program": "dft", "known_error": "On alloys and other crystals with few anions or none in our tests, it missed measured formation enthalpies by 0.05 eV per atom and volumes by 1.5% on average. Its competing phases and elements may have used any of our builds. Put on one zero, their energies agreed within 0.13 meV per atom in nine of ten, but about one magnetic run in fifty ended in another state."}, "notes": ["A learned potential took the relaxation's first steps, and DFT finished it. No distortion of lower symmetry was looked for, except any that an order of spins or orbitals brings, so the crystal may be unstable against one.", "The values with spin–orbit coupling rest on a further run, with no atom moved. All the others leave it out.", "The hull is built from a list of measured and predicted phases of these elements, in the same method. Most of those were relaxed by a learned potential and then loosely by DFT, which in a few left the potential's cell as it was.", "In our tests the cohesive energies of 22 transition metals missed by 0.4 eV per atom on average, and a compound carries its elements' errors in proportion.", "The states at the Fermi level are averaged over about 0.1 eV.", "The formation energy is relative to bcc V, bcc W and antiferromagnetic bcc Cr.", "r²SCAN puts the magnetic metals Cr, Fe and Co too low in energy beside many of their compounds, so one that has been made can seem unstable, most of all where that element is among its competing phases. In our tests, the formation energies of CoSb, Co₂P, Zr₂Co, HfCo₂, FeGe, FeSi and Cr₃Si lay about 0.1 to 0.2 eV per atom above measured ones, but those of Pt's alloys with Cr or Fe (CrPt₃, FePt, FePt₃ and Fe₃Pt) lay about as far below."], "values": {"formation_energy_eV_per_atom": 0.009, "energy_above_hull_meV_per_atom": 54, "cohesive_energy_eV_per_atom": 5.19, "band_gap_eV": 0.0, "states_at_fermi_level_per_eV_per_atom": 0.97, "unenhanced_sommerfeld_coefficient_mJ_per_K2_per_mol_of_atoms": 2.28, "density_g_per_cm3": 10.49, "volume_Å3_per_atom": 13.37, "magnetic_order": "none", "formation_energy_with_spin_orbit_eV_per_atom": 0.012, "band_gap_with_spin_orbit_eV": 0.0, "states_at_fermi_level_with_spin_orbit_per_eV_per_atom": 0.95, "dimensions_of_bonding": 3, "is_polar": false, "nearest_neighbours_Å": {"V–Cr": 2.52, "W–Cr": 2.61}, "neighbours": {"V": "4 Cr (2 at 2.52 and 2 at 3.04 Å), 6 V (4 at 2.61 and 2 at 2.99 Å) and 4 W (2 at 2.62 and 2 at 2.95 Å)", "W": "4 Cr at 2.61 Å, 8 V (4 at 2.62 and 4 at 2.95 Å) and 2 W at 2.99 Å", "Cr": "8 V (4 at 2.52 and 4 at 3.04 Å), 4 W at 2.61 Å and 2 Cr at 2.99 Å"}, "lowest_mixture_of_other_formulas": [{"formula": "V2W", "space_group": "P-3m1", "share_of_atoms": 0.75, "formation_energy_eV_per_atom": -0.06, "structure_is_from": "Alexandria"}, {"formula": "Cr", "share_of_atoms": 0.25}], "energy_above_that_mixture_meV_per_atom": 54}, "structure": {"cell": {"a": 2.985, "b": 4.283, "c": 8.367}, "sites": [["V", "4i", 0, 0, 0.2573], ["W", "2b", 0, 0.5, 0.5], ["Cr", "2d", 0.5, 0, 0.5]], "relaxed_in": "r²SCAN", "before_relaxation": {"source": "a calculated one, made by putting other elements into a structure from the Materials Project or the Crystallography Open Database and relaxing it with the learned potential PET-OMat", "space_group": "Immm", "cell": {"a": 2.993, "b": 4.277, "c": 8.491}, "sites": [["V", "4i", 0, 0, 0.2574], ["W", "2b", 0, 0.5, 0.5], ["Cr", "2d", 0.5, 0, 0.5]]}}, "notes_on_the_results": {"notes": ["Another structure of this formula, one built by analogy with a form of V₂WMo, in space group Fm-3m, lies 11 meV per atom above the crystal.", "No lower state came from starting with parallel or opposed spins."]}, "run_times": {"relaxation_and_ground_state": ["The learned potential PET-OMat, first guess at the structure, which DFT may not use (4 atoms): 6 s on 4 vCPUs (Intel Xeon).", "r²SCAN single point, 21 runs: from 6 s (4 atoms, 640 k-points, spin-polarised, light settings) to 36 s (8 atoms, 320 k-points, spin-polarised, light settings) on 4 vCPUs, summing to 6.4 min.", "r²SCAN relaxation, 3 runs (4 atoms): from 8 s (800 k-points, 6 steps) to 37 s (648 k-points, spin-polarised, 10 steps) on 4 vCPUs, summing to 64 s.", "r²SCAN relaxation (4 atoms, 3,840 k-points, 7 steps): 4 s on one H100 GPU.", "r²SCAN single point, 3 runs (spin-polarised, light settings): from 51 s to 84 s (both of those: 8 atoms, 240 k-points) on 4 vCPUs (Intel Xeon), summing to 3.3 min.", "r²SCAN single point with band energies (4 atoms, 960 k-points, bands at 598 k-points): 15 s on 4 vCPUs (Intel Xeon 6975P-C).", "r²SCAN single point with density of states (4 atoms, 3,087 k-points): 12 s on 4 vCPUs (AMD EPYC 9R45).", "r²SCAN+SOC single point with density of states (4 atoms, 3,087 k-points): 3 s on one H100 GPU.", "Together these used 45 vCPU-minutes and 8 s of an H100."]}}